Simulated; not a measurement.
{"formula": "AgSnSeF", "space_group": "P4/nmm", "property": "Seebeck coefficient against doping and temperature", "of": {"carriers": "holes"}, "method": {"name": "Boltzmann equation at a constant relaxation time, on HSE06's bands with spin–orbit coupling, as our own script fitted them to its levels and r²SCAN's", "program": "The DFT code and BoltzTraP2 26.3.1", "known_error": "In our only tests with gaps over 1 eV in r²SCAN, on three oxides and TiCoSb, whose gaps reach 2.2 eV, it fell short of all 14 measured coefficients, typically by a third. Our checks add no k-points between the lines that a note describes, so a value can occasionally be off by several times what they show, above all where many bands cross near an edge, as in a supercell."}, "notes": ["Each mass is that of one parabolic band with as many holes and the same conductivity or Seebeck coefficient.", "While one sign of carrier conducts, the coefficient depends on how the relaxation time changes with energy, and not on its length. The second set of values has scattering in proportion to the density of states, which in doped crystals missed measurements by more, nearly always falling short, and sometimes had the wrong sign.", "The highest power factor is sought among the dopings of 10¹⁷ to 10²¹ per cm³ that give the coefficient the carriers' own sign, and leave the Fermi level within 0.5 eV of the gap.", "Doping only moves the Fermi level in the static crystal's bands, which is crude at 10²¹ per cm³. Phonon drag and polarons are left out, and whether the crystal can be so doped or so heated isn't calculated.", "The remaining notes are on the crystal's structure and ground state.", "r²SCAN puts Cu's and Ag's filled d levels too high, so such a compound's gap is typically 0.6 to 1.1 eV too narrow, and can close."], "caution": "Some of these results are doubtful; see the notes after them.", "values": {"net_doping_per_cm3": [1e+18, 1e+19, 1e+20, 1e+21], "seebeck_coefficient_microvolt_per_K": {"300 K": [643, 444, 246, 65], "600 K": [702, 504, 305, 111], "900 K": [733, 536, 337, 139]}, "seebeck_coefficient_with_scattering_by_density_of_states_microvolt_per_K": {"300 K": [640, 441, 243, 61], "600 K": [696, 498, 299, 104], "900 K": [726, 529, 330, 133]}, "seebeck_coefficient_by_axis_microvolt_per_K": {"a": {"300 K": [643, 444, 246, 65], "600 K": [702, 504, 305, 111], "900 K": [733, 536, 337, 139]}, "c": {"300 K": [null, null, null, null], "600 K": [null, null, null, null], "900 K": [null, null, null, null]}}, "conductivity_over_relaxation_time_1e18_per_ohm_m_s": {"300 K": [0.052, 0.52, 5.2, 50], "600 K": [0.051, 0.51, 5.0, 48], "900 K": [0.048, 0.48, 4.8, 46]}, "conductivity_over_relaxation_time_by_axis_1e18_per_ohm_m_s": {"a": {"300 K": [0.078, 0.78, 7.8, 75], "600 K": [0.075, 0.75, 7.5, 72], "900 K": [0.072, 0.72, 7.2, 68]}, "c": {"300 K": [null, null, null, null], "600 K": [null, null, null, null], "900 K": [null, null, null, null]}}, "undoped_seebeck_coefficient_microvolt_per_K": {"900 K": -153}, "undoped_seebeck_coefficient_with_scattering_by_density_of_states_microvolt_per_K": {"900 K": -230}, "undoped_seebeck_coefficient_by_axis_microvolt_per_K": {"a": {"900 K": -35}, "c": {"900 K": -1001}}, "undoped_conductivity_over_relaxation_time_1e18_per_ohm_m_s": {"900 K": 0.002}, "undoped_conductivity_over_relaxation_time_by_axis_1e18_per_ohm_m_s": {"a": {"900 K": 0.0026}, "c": {"900 K": 0.00073}}, "undoped_carriers_of_each_sign_per_cm3": {"900 K": 1.8e+16}, "fermi_level_below_the_valence_band_top_eV": {"300 K": [-0.14, -0.08, -0.02, 0.11], "600 K": [-0.32, -0.2, -0.07, 0.1], "900 K": [-0.51, -0.33, -0.15, 0.08]}, "conductivity_mass_in_electron_masses": {"300 K": [0.54, 0.54, 0.54, 0.56], "600 K": [0.56, 0.56, 0.56, 0.58], "900 K": [0.58, 0.58, 0.58, 0.61]}, "seebeck_mass_in_electron_masses": {"300 K": [3.2, 3.2, 3.1, 2.2], "600 K": [2.5, 2.5, 2.5, 2.0], "900 K": [2.1, 2.1, 2.1, 1.8]}, "highest_power_factor_over_relaxation_time_1e10_W_per_m_K2_s": {"300 K": 37, "600 K": 70, "900 K": 94}, "doping_at_that_power_factor_per_cm3": {"300 K": 3e+20, "600 K": 5e+20, "900 K": 6e+20}, "seebeck_coefficient_at_that_power_factor_microvolt_per_K": {"300 K": 168, "600 K": 171, "900 K": 178}, "gap_of_these_bands_eV": 1.6}, "structure": {"origin_choice": 2, "cell": {"a": 4.059, "c": 9.476}, "sites": [["Ag", "2a", 0.75, 0.25, 0], ["Sn", "2c", 0.25, 0.25, 0.3452], ["Se", "2c", 0.25, 0.25, 0.7984], ["F", "2b", 0.75, 0.25, 0.5]], "relaxed_in": "r²SCAN", "starting_structure": "a calculated one from the Open Quantum Materials Database"}, "ground_state": {"method": "r²SCAN", "program": "dft", "energy_above_hull_meV_per_atom": 88, "magnetic_order": "none"}, "notes_on_the_results": {"notes": ["The bands are r²SCAN's, corrected by a fit to HSE06's own levels at 40 k-points. Near the edges the fit misses a point that is left out of it by about 3 meV, on average.", "The bands have a gap of 1.60 eV, against a gap of 1.20 eV in r²SCAN with spin–orbit coupling.", "Within 0.3 eV of their top, the valence bands have maxima at a point near k = (0.19, 0.19, 0.23) (4 valleys). Here k is in the reciprocal axes of the conventional cell. Valleys with a barrier of under 15 meV between them count as one. Where two bands cross, the interpolation can make the crossing look like a valley.", "The sums count the calculated bands' states within 1.2 eV of the band edges, with BoltzTraP2's limit on the Fermi function's argument (fd._FD_XMAX) set to 60. For the second set, our script finds the mean squared velocity at each energy in bins of 0.005 meV, on up to eight randomly shifted k-meshes.", "BoltzTraP2 interpolated the bands from 1,735 k-points that symmetry leaves distinct, and misses further points near the edges by about 1 meV. The crystal's lattice planes lie up to 9.5 Å apart, so each k-point near a band edge was put on a line of 16 across the zone, at right angles to those planes. As a check, the sums were repeated with lines of half as many, and with a Fourier series that is smoother from one line to the next, each time with other random shifts. That changes the given tables of Seebeck coefficients and conductivities by 1% or less, with a coefficient's size taken as at least 86 μV/K and at most 500. The values along an axis are null wherever it conducts under 2% as well as the best, since the fit's errors of a few meV can exceed the bands' own dispersion along it.", "The undoped values hang on the gap, and the coefficient above all on the assumption that electrons and holes have the same relaxation time. At 900 K they hold only for a perfect crystal, since a real one's defects can outnumber so few carriers. At 300 and 600 K so few carriers cross the gap that they aren't given.", "The values without an axis are for grains of all orientations side by side. It can conduct under 5% as well along c as it does at best, so the coefficient there is of little use."]}, "run_times": {"this_property": ["r²SCAN+SOC single point with band energies, 8 runs (8 atoms, 64 k-points): from 11 s (bands at 38 k-points) to 34 s (bands at 87 k-points) on 16 vCPUs (Intel Xeon), summing to 2.5 min.", "r²SCAN+SOC single point with band energies, 2 runs (8 atoms, 64 k-points): 15 s (bands at 10 k-points) and 21 s (bands at 16 k-points) on 4 vCPUs (Intel Xeon).", "Gaussian-process model of a hybrid's correction to the bands, 3 runs: 2 s each on 4 vCPUs, summing to 6 s.", "HSE06+SOC single point with band energies, 2 runs (8 atoms, 32 k-points, light settings): 52 s (bands at 18 k-points) and 88 s (bands at 12 k-points) on 16 vCPUs.", "r²SCAN+SOC single point with band energies, 10 runs (8 atoms, 64 k-points): from 15 s to 23 s (both of those: bands at 124 k-points) on 16 vCPUs (Intel Xeon), summing to 3.2 min.", "BoltzTraP2, band interpolation and Boltzmann transport, 3 runs (8 atoms, 6 bands): from 39 s to 73 s (both of those: 1,735 irreducible k-points) on 4 vCPUs (AMD EPYC), summing to 2.7 min.", "BoltzTraP2, band interpolation and search for valleys (8 atoms, 6 bands, 503 irreducible k-points): 23 s on 4 vCPUs (AMD EPYC).", "Together these used 2.4 vCPU-hours."]}}